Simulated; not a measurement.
{"formula": "Cu2HgSiSe3S", "space_group": "Cm", "property": "point defect", "of": {"defect": "V on Cu's site"}, "method": {"name": "r²SCAN supercell at one k-point, searched from several starting structures in PBEsol, corrected for its size, and set against HSE06's band edges", "program": "VASP 6.6.1, with our DFT code for the band edges and the permittivity, and pydefect 0.10.1 for the correction", "known_error": "Twenty-nine levels of Ti to Cu, nearly all in tetrahedral semiconductors, were 0.2 eV from measured ones on average, but both in gaps of over 3.5 eV were 0.8 too high; formation energies were 0.5 eV off for Schottky and Frenkel pairs, nearly all in halides, and a like calculation of neutral oxygen vacancies was 0.8 eV off."}, "notes": ["Charges from +4 to −4 were calculated, in a supercell of 48 atoms whose images lie 10.5 Å apart. There, at one mean-value k-point, away from Γ, VASP relaxed 54 defect structures with PBEsol, and then, with r²SCAN, the best at each charge that the defect held. A relaxation stops, often at its first step in the second functional, once it is predicted to gain under 4 meV more in the first or 8 meV in the second, and that gain is counted. One that runs out of steps may have up to 50 meV left. The size correction (after Kumagai and Oba) uses a static permittivity of 11.7 to 16.2 by axis, from our DFT code's perturbation theory with r²SCAN. That functional gives this crystal a direct gap of only 0.37 eV, so the permittivity is a rough one, from a coarse k-mesh that avoids the points of high symmetry.", "The band edges are HSE06's, by our DFT code, 1.1 eV apart. Aligned by the mean electrostatic potential, HSE06's valence-band top lies 0.57 eV below r²SCAN's, and its conduction-band bottom 0.13 eV above r²SCAN's, whose gap is 0.37 eV with the supercell's settings. These values leave out spin–orbit coupling, which narrows the ground state's gap by 0.02 eV. Unless it is said below, a deep level stays put while those edges move, so its depth changes by that edge's shift.", "Only the nearest neighbours are listed, so longer bonds may be left out.", "The remaining notes are on the crystal's structure and ground state.", "r²SCAN puts Cu's and Ag's filled d levels too high, so such a compound's gap is typically 0.6 to 1.1 eV too narrow, and can close."], "caution": "Some of these results are doubtful; see the notes after them.", "values": {"stable_charges": null, "transition_levels": null, "formation_energy_with_fermi_level_at_valence_band_top_eV": null, "formation_energy_with_fermi_level_in_mid_gap_eV": null}, "structure": {"cell": {"a": 8.026, "b": 8.051, "c": 6.669, "beta": 126.51}, "sites": [["Cu", "4b", 0, 0.2351, 0], ["Hg", "2a", 0.501, 0, 0.4883], ["Si", "2a", 1.0006, 0, 0.4774], ["Se", "2a", 0.6435, 0, 0.2122], ["Se", "4b", 0.1289, 0.2204, 0.7511], ["S", "2a", 0.0912, 0, 0.2314]], "relaxed_in": "r²SCAN", "starting_structure": "a calculated one from the Open Quantum Materials Database"}, "ground_state": {"method": "r²SCAN", "program": "our DFT code", "energy_above_hull_meV_per_atom": 11, "magnetic_order": "none"}, "notes_on_the_results": {"notes": ["The defect's levels aren't settled, since at a charge of −4 the whole cell rearranged. Started from the same rearrangement, the perfect supercell gains nothing that matters in PBEsol, so the rearrangement is the defect's own, and reaches too far for this cell.", "The study goes on without counting those runs of the defect, so none of the numbers below is settled. As the Fermi level rises through the gap, the defect's charge goes from +2 to +1, then 0. (+2/+1) lies 0.47 eV above the valence-band top and 0.60 eV below the conduction-band bottom. (+1/0) isn't settled: at a charge of 0, a further electron may well be held like the one before it, but this method can't show by how much. It isn't known whether the defect can turn negative.", "At a charge of +2, with two unpaired electrons and 85% of the atoms' spin on one V, it has 1 S at 2.36 Å and 3 Se at 2.46 to 2.49 Å, where Cu had 1 S at 2.27 Å and 3 Se at 2.43 Å. At a charge of +1, with three unpaired electrons and 91% of the atoms' spin on one V, it has 1 S at 2.40 Å and 3 Se at 2.54 Å, where Cu had 1 S at 2.27 Å and 3 Se at 2.43 Å.", "Formation energy, not settled: 1.84 eV with the Fermi level in mid-gap (0.83 eV at the valence-band top and 2.37 eV or less at the conduction-band bottom), under the conditions of growth that favour the defect most, with chemical potentials, counted from the elements at 0 K, of −2.24 eV for V and −0.09 eV for Cu, in equilibrium with elemental Hg, solid HgSe from the Materials Project, solid Hg₂SiSe₄ (structure by analogy), solid Cu₂HgSiSe₄ from the Materials Project and solid Cu₃VSe₄ from the Materials Project. These energies put the crystal 11 meV per atom above its competing phases of other formulas, which is within the functional's error, so it is taken as level with them, which narrows the chemical potentials' range or fixes them.", "At a charge of +2 the defect can capture an electron from the conduction-band bottom, which frees 0.60 eV. Its luminescence isn't settled, since its levels aren't, so these numbers are only for information. The atoms then move, by 4.4 amu^½ Å in mass-weighted distance, and give 0.24 eV to phonons, so the emission peaks at 0.36 eV. Of that relaxation, 0.05 eV is the correction for the cell's size, mostly for the ions' polarisation beyond it. The motion and its forces are only those within the cell. By the forces that set off that motion, the phonons' mean energy is 27 meV, and so the Huang–Rhys factor is 9.0. That makes the band 0.19 eV wide at half its height in the cold, and 0.27 eV at 300 K. The two states' parabolas cross 0.14 eV up, which is the classical barrier to capture without light. Any error in HSE06's gap passes into these energies.", "At a charge of −4 at least one starting structure didn't settle, or rearranged the whole cell, and is left out. Where V has a partly filled d or f shell, its levels are less sure, since r²SCAN misplaces such a shell. At a charge of +4 a state with four unpaired electrons lay lowest in PBEsol, but had some of its charge in a band. So the one that was kept, with no unpaired electrons, may be an excited state, and that charge more stable than it seems.", "These further numbers aren't settled. Another state at a charge of −4 isn't counted, since the whole cell rearranged. If it is counted, then by r²SCAN's own states, at +4, +3, +2, +1, 0, −1, −2, −3 and −4, (+1/0) lies 0.21 eV inside the conduction band, and the uncounted state at a charge of −4 misses being stable by 3.14 eV."]}, "run_times": {"this_property": ["Our DFT code, r²SCAN single point (8 atoms, 60 k-points): 10 s on 4 vCPUs (AMD EPYC).", "Our DFT code, HSE06 single point with band energies (8 atoms, 100 k-points, bands at 3 k-points): 93 s on 16 vCPUs (AMD EPYC).", "Our DFT code, r²SCAN single point with band energies (8 atoms, 5×5×5 k-mesh, bands at 4 k-points): 16 s on 4 vCPUs (AMD EPYC).", "Our DFT code, r²SCAN DFPT permittivity and Born charges with their ground state (8 atoms, 60 k-points): 2.7 min on 16 vCPUs (AMD EPYC).", "Our DFT code, r²SCAN DFPT Γ-point phonons with their ground state (8 atoms, 60 k-points): 16 min on 16 vCPUs (AMD EPYC).", "pydefect, finite-size charge corrections, 63 runs: 2 to 4 s each on 4 vCPUs, summing to 2.6 min.", "Its runs, timed or not, include those on the perfect crystal, and any on an element, but not those behind its hull of competing phases."]}}